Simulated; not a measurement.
{"formula": "ZnTa2O6", "space_group": "P4_2/mnm", "property": "vacancy", "of": {"defect": "Ta vacancy", "charge": 0}, "method": {"name": "r²SCAN supercell, relaxed in a fixed cell", "program": "dft", "known_error": "In 25 pure metals the vacancy's energy was 0.3 eV from the measured one on average and up to 1.1 eV off, and five vacancies other than O's in compounds with a gap were 0.2 to 1.1 eV too low; no alloy or metallic compound was checked, and of magnetic compounds only two oxides, whose O vacancies were 0.3 and 0.9 eV too high."}, "notes": ["It is in a supercell of 90 atoms that repeats every 10.3 Å.", "In the compound the chemical potential of Ta is at most its element's, and wherever it is lower, the vacancy costs less by as much.", "Only the neutral defect was calculated, though in a crystal with a gap a charged one may cost less.", "The values leave out spin–orbit coupling.", "The remaining notes are on the crystal's structure and ground state.", "In a wide-gap oxide of Ti, V, Nb, Ta, Mo or W, the gap in r²SCAN is typically 0 to 15% below the measured edge of absorption, by our tests."], "caution": "Some of these results are doubtful; see the notes after them.", "values": {"formation_energy_with_its_atom_put_in_its_element_eV": 15.56, "the_same_with_no_atom_moved_eV": 19.83, "element_as": "bcc Ta (space group Im-3m)", "change_of_net_moment_muB": 1.0}, "structure": {"cell": {"a": 4.739, "c": 9.188}, "sites": [["Zn", "2a", 0, 0, 0], ["Ta", "4e", 0, 0, 0.332], ["O", "4f", 0.3109, 0.3109, 0], ["O", "8j", 0.2957, 0.2957, 0.323]], "relaxed_in": "r²SCAN", "starting_structure": "a calculated one from the Materials Cloud three-dimensional crystals database, as copied in the data set Massive Atomic Diversity"}, "ground_state": {"method": "r²SCAN", "program": "dft", "energy_above_hull_meV_per_atom": 7, "magnetic_order": "none"}, "notes_on_the_results": {"notes": ["Relaxing moves the nearest atoms: 6 O by between 1.09 Å inwards and 0.24 Å outwards. That counts only the distance from the site, and the whole move is up to 1.67 Å. The distances that shorten by 0.4 Å or more, to under 3.6 Å, are 1 O–O from 2.76 to 1.32 Å, 1 O–O from 2.86 to 1.39 Å, 1 O–Ta from 3.74 to 3.08 Å, 1 O–Ta from 4.15 to 3.29 Å, 1 O–Zn from 4.22 to 3.14 Å, 1 O–O from 2.97 to 2.29 Å and 3 more, which may include new bonds.", "The crystal's gap in r²SCAN is 3.45 eV, and the vacancy leaves 1.0 empty states in it, about 1.4 eV above the valence band.", "Many real oxides, nitrides and halides trap a hole on one or two anions beside a cation's vacancy, and a functional without exact exchange tends to spread it. So such a vacancy's empty levels may lie much deeper in the gap, and nothing here shows that it is a shallow acceptor.", "A learned potential (PET-OMat) gave DFT its first guess. It also pushed the atoms around this vacancy to look for other minima, and the lowest that it reached in that way led DFT to the form that counts. Such a search can miss a still lower one. Six further starting structures for DFT had a new bond or two between the vacancy's anions. Those gave no clearly lower form. Also relaxed: the same site from a starting structure with bonded anions, 0.09 eV higher (its largest move is O's 2.10 Å and its shortest new contact is O–O at 1.31 Å); the same site from a starting structure with bonded anions, 0.52 eV higher (its largest move is O's 1.61 Å and its shortest new contact is O–O at 1.30 Å); the same site from a starting structure with bonded anions, 0.97 eV higher (its largest move is O's 1.39 Å, its shortest new contact is O–O at 1.33 Å and its highest filled level lies about 0.5 eV above the valence band); the same site from a starting structure with bonded anions, 1.69 eV higher; the same site from a starting structure with bonded anions, 2.09 eV higher; the same site from the undistorted crystal, 3.03 eV higher.", "The remaining notes are on the crystal's structure and ground state.", "The crystal lies 7 meV per atom above another structure of this formula, a measured one (COD 2002311) in space group Pbcn."]}, "run_times": {"this_property": ["The learned potential PET-OMat, relaxations of a supercell with a vacancy (89 atoms, 1 defect position): 2.3 min on 16 vCPUs (AMD EPYC).", "r²SCAN relaxation in a fixed cell, 17 runs (8 k-points): from 60 s (90 atoms, 7 steps) to 11 min (89 atoms, spin-polarised, 22 steps) on 16 vCPUs (AMD EPYC), summing to 54 min.", "r²SCAN single point, 21 runs (89 atoms, spin-polarised): from 47 s to 2.1 min (both of those: 8 k-points) on 16 vCPUs (AMD EPYC), summing to 26 min.", "r²SCAN single point, 2 runs (18 atoms): 12 s (40 k-points) and 18 s (90 k-points) on 4 vCPUs (AMD EPYC).", "Together these used 22 vCPU-hours.", "Its runs, timed or not, include those on the perfect crystal, but not any shared ones behind its element's energy."]}}